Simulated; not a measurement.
{"step": "Si2H6* → 2 SiH3*", "face": "hexagonal MoSi₂(10-11)", "about": "Part of a network of reactions for the thermal atomic layer deposition of MoSi2 on itself. The slab was cut from the crystal at rev-vdW-DF2's lattice (a = 4.612, c = 6.600 Å), and is 6.8 Å thick, with its lowest 45% of atoms held and Si outermost. In rev-vdW-DF2 it had the lowest surface energy, by only 0.7%, of 24 endings of 6 low-index faces that aren't polar, each in its smallest cell, at chemical potentials midway between those of the film's equilibria with its two neighbouring solids. In rev-vdW-DF2's tests of this slab with Cl, CO and an adatom, a finer k-mesh than the energies' moved an energy of adsorption by up to 0.02 eV (1.5%), a wider cell (where the site was the same) by 0.02 eV (1.3%), and more held layers by 0.03 eV (2.0%), where the percentages are of those energies' mean size. The solid MoSi2 of a cycle's reactions is the usual form, against which this one's static energy is +0.028 eV an atom in rev-vdW-DF2. The film is taken to be this form of the crystal, though it may grow in another, or be amorphous.", "method": "Plane-wave PAW DFT in our DFT code. rev-vdW-DF2 made the structures and vibrations, from starts that learned potentials proposed, and r²SCAN+rVV10, optB88-vdW and RPBE are single points on those structures. optB88-vdW is close kin to rev-vdW-DF2, so their agreement shows little, and RPBE has no dispersion, so it binds large fragments too weakly. A star marks what is adsorbed. Each fragment is alone in its cell on a clean face, where a film that grows is crowded and rough. Energies are electronic, with no zero-point energy unless they say so. The slab is Mo18Si42, with its lowest 27 atoms held, in a cell of 1.07 nm² by 25 Å, with a dipole correction. Its k-mesh is 2×2 shifted for structures and 3×3 for energies, which are extrapolated from a Gaussian smearing of 0.2 eV. Each energy had a search for lower electronic states. rev-vdW-DF2's also tested for a magnet, and the other methods have spin only where it found one. Wavenumbers are with the slab held still, so by the reduced mass the stretch of a bond to one of its atoms is too low, by up to about half where that atom is much the lighter. Reactants and products are each at their lowest found, and apart, from runs that aren't among those timed here. For a metal complex that any cycle doses, a whole silane, H2, O2, O3 and N2O, that is only among the forms in which it lands from the gas. Free molecules and solids were relaxed in rev-vdW-DF2 too, in cells and meshes of their own, and each method has one cutoff for them and the slab. Atoms count as bonded within 1.22 times the sum of their covalent radii plus 0.1 Å, and hollows of different stacking aren't told apart.", "search": "The learned potential PET-MAD began 18 scans and 40 guesses with the bonds half made, and refined the lowest, which it also tried at 24 other places. Another learned potential climbed from 32 copies of the lowest tops. DFT tried 4 of the lowest paths, and a lower one may exist. Moves between sites and conformers are taken to be faster than the step. One calculator jumped between all these structures, which is the likely cause of any warning on its trajectory's energy.", "known_errors": ["Against 15 barriers of small molecules on Ru, Rh, Ir and NiAl, derived from measurements (three are those of functionals that match molecular beams, one of them RPBE), the mean absolute error was 0.41 eV (46% of the mean size) in rev-vdW-DF2, 0.50 (55%) in r²SCAN+rVV10, 0.35 (39%) in optB88-vdW and 0.16 (18%) in RPBE. On average rev-vdW-DF2 put the 7 from the gas 0.56 eV (77%) too low, the 5 splittings on the surface 0.29 eV (31%) too low and the 3 recombinations 0.28 eV (22%) too high. In rev-vdW-DF2, 29 differences between them of over 0.2 eV (0.87 on average) were 58% off, and 86% had the right sign. So rev-vdW-DF2 missed our pass mark (0.2 eV and 25%, with differences under 50% off and 85% right in sign). RPBE met it. Trends between faces are barely tested. No measured case had a halogen, a precursor or a large ligand, or was on Mo or a silicide.", "A random 162 steps were searched again on PET-MAD alone, about three times as hard and from another seed. In rev-vdW-DF2 its top was over 0.1 eV lower (about 14% of a typical barrier) in 24, and that much higher in 11. Only 10 of the lower ones were converged saddles that lead to the products, and those were at most 0.5 eV lower.", "As a test of the program alone, VASP made r²SCAN+rVV10 single points on the same structures for 1099 steps of smaller fragments without spin. Its barriers differed from our DFT code's by a mean 0.004 eV (0.6% of their mean size), and by at most 0.03."], "outcome": "The top is a saddle that was converged on DFT's forces, with a negative curvature along its mode. DFT relaxations from its two sides gave the structures before and after it. Those could stop at 0.05 eV/Å, so either may be a shelf and no true minimum. The saddle's mode hardly changes the reacting Si–Si distance, so it's mainly another motion, such as a turn, a slide or an approach to the slab.", "top_above_the_reactants_eV": {"rev-vdW-DF2": 0.82, "r²SCAN+rVV10": 0.82, "optB88-vdW": 0.94, "RPBE": 1.11, "range": "0.29 eV, 31% of their mean size (0.12 eV without RPBE)"}, "top_above_the_free_molecule_eV": {"rev-vdW-DF2": 0.43, "r²SCAN+rVV10": 0.45, "optB88-vdW": 0.47, "RPBE": 1.3, "range": "0.87 eV, 131% of their mean size (0.04 eV without RPBE)", "signs": "agree"}, "reaction_energy_eV": {"rev-vdW-DF2": -1.31, "r²SCAN+rVV10": -1.61, "optB88-vdW": -1.08, "RPBE": -0.85, "range": "0.76 eV, 63% of their mean size (0.53 eV without RPBE)", "signs": "agree"}, "rates": {"about": "By transition-state theory, at kT/h over the highest in free energy of the top and the two sides, with no tunnelling, diffusion or count of equivalent paths. Where two fragments meet, a constant is per site, and is to be multiplied by both coverages. The adsorbate's atoms vibrate harmonically on a rigid slab, with imaginary modes and those under 50 cm⁻¹ raised to that, which understates the entropy of what is loosely bound.", "°C": [200, 300, 400], "forward": {"rev-vdW-DF2_zero_point_change_to_the_top_eV": -0.06, "rev-vdW-DF2_prefactor_over_the_top_at_300_°C_per_s": "2.9e+11", "log10_rate_constant_per_s": {"rev-vdW-DF2": [3.4, 4.8, 5.8], "r²SCAN+rVV10": [3.4, 4.8, 5.8], "optB88-vdW": [2.1, 3.8, 4.9], "RPBE": [0.3, 2.2, 3.6], "range": [3.1, 2.6, 2.2], "range_without_RPBE": [1.3, 1.0, 0.9]}}, "backward": {"rev-vdW-DF2_zero_point_change_to_the_top_eV": -0.02, "rev-vdW-DF2_prefactor_over_the_top_at_300_°C_per_s": "4.9e+13", "log10_rate_constant_per_s": {"rev-vdW-DF2": [-8.9, -4.9, -2.1], "r²SCAN+rVV10": [-12.0, -7.5, -4.3], "optB88-vdW": [-7.7, -3.9, -1.2], "RPBE": [-7.0, -3.4, -0.8], "range": [5.0, 4.1, 3.5], "range_without_RPBE": [4.3, 3.6, 3.1]}}, "from_the_gas": {"about": "Of an ideal gas that is trapped at every collision, and then either leaves or takes this step, on 15 sites a nm².", "collisions_per_site_and_s_at_10_Pa": [10000.0, 9300.0, 8600.0], "log10_chance_per_collision": {"rev-vdW-DF2": [-7.8, -6.9, -6.3], "r²SCAN+rVV10": [-8.1, -7.1, -6.5], "optB88-vdW": [-8.3, -7.3, -6.6], "RPBE": [-17.1, -14.6, -12.8], "range": [9.3, 7.7, 6.5], "range_without_RPBE": [0.5, 0.4, 0.3]}}}, "in_rev-vdW-DF2": {"apart": {"Si2H6*": "no bond to the slab", "SiH3*": "Si to 1 Mo and 1 Si; H to 1 Mo"}, "along_the_path": {"before": {"eV_against_the_top_on_the_structures_mesh": -0.81, "parting_Si1–Si5_Å": 2.35, "bonded": "no bond to the slab"}, "top": {"eV_against_the_top_on_the_structures_mesh": 0.0, "parting_Si1–Si5_Å": 2.36, "bonded": "H to 1 Si"}, "after": {"eV_against_the_top_on_the_structures_mesh": -1.61, "parting_Si1–Si5_Å": 3.7, "bonded": "Si to 1 Mo and 2 Si; H to 1 Si; Si to 1 Si"}}, "at_the_top": {"bonds_to_the_slab_Å": {"H3–Si(s)": [1.57]}, "own_bonds_Å": {"Si1–H2": 1.5, "Si1–H3": 1.76, "Si1–H4": 1.51, "Si1–Si5": 2.36, "Si5–H6": 1.5, "Si5–H7": 1.49, "Si5–H8": 1.51}, "bader_charge_e": -0.39, "bader_charges_e": {"Si1": 1.51, "H2": -0.63, "H3": -0.67, "H4": -0.62, "Si5": 1.93, "H6": -0.63, "H7": -0.64, "H8": -0.64}, "work_function_eV": {"clean": 5.07, "with_it": 4.84}, "largest_move_of_a_slab_atom_Å": 0.11, "wavenumbers_cm-1": "248i 46 65 87 106 220 245 362 384 417 489 608 707 753 797 847 852 888 1702 1981 2042 2103 2110 2162", "structure_Å": "Si1 0.00 0.00 1.79; H2 0.81 -1.21 2.17; H3 -1.11 -1.08 0.96; H4 -1.22 0.05 2.68; Si5 1.13 1.93 2.55; H6 1.74 1.61 3.88; H7 0.18 3.07 2.69; H8 2.23 2.34 1.59; Si(s) -1.25 -1.42 -0.57"}}, "notes": ["Si2H6* is taken as it lands from the gas, with no full bond from its Si to the slab. A form with one may be much lower, and may be the one in which it lands on another face.", "In RPBE the reactant lies above the free molecule at this structure, so that method's rates here mean little."], "run_times": ["a search for a fragment's poses with the learned potential PET-MAD (68 atoms): 454 s on 16 vCPUs (Intel Xeon).", "a search for a step's saddles with the learned potential PET-MAD (68 atoms): 1,143 s on 16 vCPUs (Intel Xeon).", "rev-vdW-DF2 search for a saddle and its ends in our DFT code, with the learned potential PET-MAD choosing the steps, 2 runs (68 atoms): 823 to 944 s each on 16 vCPUs (Intel Xeon).", "rev-vdW-DF2 relaxation of a slab in our DFT code (60 atoms): 35 s on 16 vCPUs (Intel Xeon).", "rev-vdW-DF2 single point on a slab in our DFT code, with a search for lower electronic states, 3 runs (60 to 68 atoms): 21 to 159 s each on 16 vCPUs (AMD EPYC, Intel Xeon).", "r²SCAN+rVV10 single point on a slab in our DFT code, with a search for lower electronic states, 2 runs (60 to 68 atoms): 65 to 94 s each on 16 vCPUs (AMD EPYC, Intel Xeon).", "optB88-vdW single point on a slab in our DFT code, with a search for lower electronic states, 2 runs (60 to 68 atoms): 38 to 49 s each on 16 vCPUs (Intel Xeon).", "RPBE single point on a slab in our DFT code, with a search for lower electronic states, 2 runs (60 to 68 atoms): 18 to 33 s each on 16 vCPUs (AMD EPYC, Intel Xeon).", "searches for saddles and their ends with a learned potential, and not DFT (68 atoms): 21 s on one shared H100.", "rev-vdW-DF2 force constants of an adsorbate by finite differences in our DFT code, 2 runs (68 atoms): 174 to 261 s each on 16 vCPUs (AMD EPYC)."]}